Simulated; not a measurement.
{"material": "amorphous SiO₂/largely crystalline HfO₂ with an oxide layer of 75% Zr and 25% Mg", "family": "dipole layers between amorphous silica and largely crystalline hafnia", "design": {"dopant": "Mg", "codopant": "Zr", "share": 75}, "added_cations_1e14_per_cm2": {"Mg": 1.81, "Zr": 5.44}, "method": "Learned potentials made this structure. NEP89 quenched the two films, and PET-MAD relaxed them, and then, with every mass set to 25 u, melted the middle of the stack at 5000 K, held it at 3200 K for 4.5 ps, cooled it to 1400 K in 9 ps and then to 100 K, and relaxed it. r²SCAN at 500 eV (PAW, Γ point, dipole correction) then relaxed it for up to 12 steps, towards 0.12 eV/Å. Atoms tagged 0 stayed where the potentials put them, and those tagged 2 moved as one body. The undoped stacks' and crystalline oxides' values were calculated beforehand in the DFT code, with the same PAW files. A threshold shift is the vacuum step of a blank, which is the same stack with a layer of HfO₂, less this stack's.", "check_against_measurements": "This method missed its check: for six elements, differences between mean shifts were 0.32 V off, where 0.25 was allowed and predicting no change gives 0.44. That supports a large change's direction, and not its size. The other quantities are unchecked. No measured shift was compared for Zr.", "limits": "There is no silicon channel, gate metal or fixed charge, and the layer was put at the interface by hand. The potentials have no explicit long-range electrostatics. PET-MAD's energies favour large dipoles more than r²SCAN's do, so it probably exaggerates differences between layers. The slab's free faces can set its gap. The melt's height is fixed by an assumed volume for each oxide, which the added thickness mostly repeats.", "note": "This is one small glass. Its step scatters from glass to glass by 0.6 to 1.2 V, depending on the layer, so only the mean of many is a prediction. A state's shares are as the DFT code divides it among the atoms, and another division would give other shares.", "zero_of_the_shifts": "The blank only adds HfO₂ to HfO₂, which should shift nothing, yet its vacuum step lies 0.26 ± 0.05 V from that of the stack with no layer, for an unknown cause. So the zero of these shifts is unsure by about that much, and those from the blank were mostly more negative than the measured ones. This layer's mean shift is negative from the blank and positive from the stack with no layer, so the calculation doesn't show which way it moves a threshold.", "threshold_shift_of_all_cells_V": {"mean": -0.092, "standard_error": 0.061, "cells": 128, "mean_from_the_stack_with_no_layer": 0.173}, "r2SCAN": {"vacuum_step_hafnia_less_silica_eV": -2.023, "slab_gap_eV": 4.295, "highest_filled_state_shares": {"O": 0.95, "Si": 0.0, "Hf": 0.02, "Mg": 0.0, "Zr": 0.02}, "lowest_empty_state_shares": {"O": 0.46, "Si": 0.0, "Hf": 0.47, "Mg": 0.0, "Zr": 0.06}, "threshold_shift_V": 0.246, "largest_force_left_eV_per_angstrom": 0.106, "dopants": {"Mg": {"effective_coordination_number": 4.26, "oxygen_bond_angstrom": 2.015, "share_of_its_oxygens_on_Si": 0.44, "share_of_its_oxygens_on_Hf": 0.67}, "Zr": {"effective_coordination_number": 5.62, "oxygen_bond_angstrom": 2.098, "share_of_its_oxygens_on_Si": 0.26, "share_of_its_oxygens_on_Hf": 0.67}}, "Si_O_Si_bridges": 42, "oxygens_on_one_Si": 12, "O_O_bonds": 0}, "structure_from_the_learned_potentials": {"cell_angstrom": [10.5, 10.5, 30.0], "elements": "O O Si O Si Si Si O O O O Si O O O O O O O Si O Si O Si O Si Si O O Si O Si O O O O O Si O O Si O Si Si O O Si O O O O Si Si O O O Si O Si O O O O O O O O Si O Si Si O O O O O Hf O O Hf Hf Hf O O Hf O O O O O Hf O O Hf Hf Hf Hf O O O O O Hf O Hf O O O Hf O O O O O O O Hf Hf Hf Hf Hf O Hf Hf O O O O O O Hf O O Hf O O O Hf O O Hf O O O Mg Zr O O O O O Zr O Zr Mg O O Zr O O O Zr O Zr O O", "tags": "1010111001001001011010101001001001000011101110100000010011100111011000101121211111112112222112121211112112212112222211111121211111112111122111111111111111111111111111", "positions_angstrom": [[3.817, 1.132, 10.173], [4.858, 1.587, 7.918], [4.898, 6.756, 9.796], [4.294, 5.002, 6.996], [0.983, 3.449, 11.644], [3.113, 1.049, 11.627], [2.3, 8.76, 12.577], [9.667, 4.363, 6.401], [8.791, 8.791, 8.544], [3.538, 5.151, 15.747], [9.619, 6.216, 8.064], [8.195, 3.984, 7.022], [4.151, 5.781, 10.841], [8.882, 0.385, 5.45], [7.023, 5.058, 6.665], [10.396, 3.628, 10.384], [2.601, 3.229, 6.185], [4.137, 1.022, 12.878], [8.1, 2.581, 10.956], [2.325, 1.642, 6.286], [4.648, 0.037, 18.158], [7.65, 1.052, 6.295], [2.19, 2.357, 11.574], [9.894, 7.629, 8.801], [6.165, 9.45, 12.68], [5.708, 5.776, 7.253], [1.197, 8.036, 6.525], [0.855, 3.839, 13.27], [0.794, 8.129, 8.122], [0.125, 5.529, 6.97], [5.629, 7.89, 10.684], [8.999, 10.402, 8.55], [2.305, 1.253, 7.889], [3.06, 5.79, 13.403], [0.942, 1.291, 5.543], [7.701, 0.554, 7.847], [5.988, 5.991, 8.841], [3.509, 1.893, 8.796], [9.329, 0.454, 10.032], [8.386, 0.331, 12.414], [2.812, 5.944, 11.766], [0.524, 9.231, 5.672], [6.337, 7.894, 12.117], [7.435, 10.118, 13.442], [8.175, 8.95, 14.265], [8.339, 3.732, 8.618], [7.796, 1.037, 15.909], [3.242, 3.494, 8.805], [4.696, 9.592, 7.362], [5.389, 7.23, 6.592], [7.774, 2.646, 6.242], [4.857, 0.524, 6.66], [4.173, 8.086, 7.269], [8.35, 5.245, 10.801], [3.883, 7.493, 8.763], [3.593, 0.827, 5.677], [8.8, 3.823, 10.159], [1.534, 2.587, 15.597], [9.059, 6.551, 11.42], [1.544, 5.079, 7.63], [6.196, 0.616, 5.762], [9.564, 1.349, 17.964], [1.783, 4.864, 11.238], [10.001, 7.335, 10.368], [0.556, 6.672, 5.904], [10.332, 1.916, 12.201], [2.334, 7.496, 11.575], [10.387, 0.167, 6.03], [2.803, 8.039, 6.409], [2.924, 4.26, 7.4], [9.076, 1.34, 11.365], [10.269, 0.291, 7.64], [4.848, 2.777, 21.222], [8.291, 1.112, 21.807], [5.889, 4.532, 22.727], [1.677, 2.383, 18.105], [1.614, 6.278, 23.704], [4.842, 6.29, 21.256], [6.994, 2.03, 16.892], [1.899, 6.243, 19.307], [2.707, 1.296, 16.687], [4.556, 10.476, 14.501], [7.924, 7.636, 11.884], [8.26, 8.117, 21.692], [9.299, 1.03, 23.481], [2.937, 8.3, 19.777], [9.879, 9.535, 19.404], [5.887, 1.032, 22.734], [8.085, 2.78, 23.828], [2.944, 8.03, 23.665], [6.777, 6.284, 22.108], [10.3, 8.954, 15.861], [4.756, 3.308, 18.117], [1.614, 9.776, 23.707], [3.844, 8.016, 21.85], [6.777, 2.781, 22.109], [1.565, 2.675, 20.056], [8.083, 6.274, 23.824], [7.442, 6.302, 20.112], [1.03, 6.698, 15.256], [10.372, 6.312, 19.836], [10.113, 3.223, 19.712], [9.301, 4.53, 23.469], [5.627, 8.808, 15.276], [1.68, 4.734, 14.838], [2.94, 1.028, 23.655], [10.362, 2.772, 22.765], [6.336, 8.159, 18.273], [6.777, 9.782, 22.112], [8.279, 4.412, 21.697], [1.123, 4.954, 17.859], [8.082, 9.776, 23.834], [10.362, 6.278, 22.768], [10.361, 9.776, 22.777], [5.886, 8.032, 22.735], [0.574, 4.525, 24.541], [3.848, 4.558, 21.809], [3.902, 1.01, 21.85], [4.398, 8.54, 18.226], [9.008, 4.944, 19.809], [4.48, 6.981, 14.691], [0.418, 0.991, 20.592], [9.299, 8.03, 23.477], [8.115, 8.213, 19.55], [2.942, 4.532, 23.653], [2.59, 10.357, 15.281], [1.198, 7.513, 17.779], [2.329, 9.708, 21.816], [7.377, 10.035, 20.056], [7.211, 2.319, 19.869], [1.718, 8.642, 16.049], [4.85, 9.759, 21.247], [0.574, 1.03, 24.55], [9.0, 1.024, 19.865], [1.74, 10.114, 17.717], [8.713, 6.721, 15.455], [3.618, 7.971, 16.47], [1.613, 2.777, 23.702], [0.573, 8.024, 24.549], [8.794, 7.674, 17.765], [1.519, 9.954, 19.811], [2.375, 6.39, 21.778], [9.171, 1.702, 15.395], [2.456, 2.736, 21.917], [0.022, 2.246, 14.139], [9.847, 7.75, 14.104], [3.916, 6.339, 18.519], [4.467, 1.448, 15.853], [5.92, 6.324, 16.129], [1.004, 8.778, 13.541], [7.886, 10.089, 16.69], [4.745, 5.116, 17.281], [2.878, 1.0, 20.003], [10.396, 3.154, 17.285], [9.774, 9.936, 17.4], [9.934, 6.301, 12.736], [2.32, 10.126, 11.724], [5.827, 1.72, 18.423], [10.348, 4.473, 15.699], [5.767, 6.854, 13.199], [2.616, 4.456, 20.09], [10.16, 6.268, 16.966], [8.932, 4.69, 17.834], [7.309, 8.044, 16.213], [6.82, 0.683, 14.542], [3.569, 8.626, 13.648]]}, "structure_after_r2SCAN": {"cell_angstrom": [10.5, 10.5, 30.0], "elements": "O O Si O Si Si Si O O O O Si O O O O O O O Si O Si O Si O Si Si O O Si O Si O O O O O Si O O Si O Si Si O O Si O O O O Si Si O O O Si O Si O O O O O O O O Si O Si Si O O O O O Hf O O Hf Hf Hf O O Hf O O O O O Hf O O Hf Hf Hf Hf O O O O O Hf O Hf O O O Hf O O O O O O O Hf Hf Hf Hf Hf O Hf Hf O O O O O O Hf O O Hf O O O Hf O O Hf O O O Mg Zr O O O O O Zr O Zr Mg O O Zr O O O Zr O Zr O O", "tags": "1010111001001001011010101001001001000011101110100000010011100111011000101121211111112112222112121211112112212112222211111121211111112111122111111111111111111111111111", "positions_angstrom": [[3.757, 1.155, 10.197], [4.858, 1.587, 7.918], [4.906, 6.77, 9.794], [4.294, 5.002, 6.996], [0.924, 3.607, 11.601], [2.94, 1.155, 11.593], [1.991, 8.92, 12.536], [9.667, 4.363, 6.401], [8.791, 8.791, 8.544], [3.13, 5.369, 15.754], [9.619, 6.216, 8.064], [8.195, 3.984, 7.022], [4.064, 5.934, 10.887], [8.882, 0.385, 5.45], [7.023, 5.058, 6.665], [10.296, 3.726, 10.41], [2.601, 3.229, 6.185], [3.88, 1.158, 12.907], [8.017, 2.616, 10.946], [2.325, 1.642, 6.286], [4.041, 0.232, 18.105], [7.65, 1.052, 6.295], [2.08, 2.497, 11.446], [9.894, 7.629, 8.801], [5.98, 9.57, 12.513], [5.708, 5.776, 7.253], [1.197, 8.036, 6.525], [0.726, 3.919, 13.22], [0.794, 8.129, 8.122], [0.125, 5.529, 6.97], [5.775, 7.843, 10.629], [8.999, 10.402, 8.55], [2.305, 1.253, 7.889], [2.835, 6.005, 13.381], [0.942, 1.291, 5.543], [7.701, 0.554, 7.847], [5.988, 5.991, 8.841], [3.509, 1.893, 8.796], [9.264, 0.457, 10.047], [8.196, 0.419, 12.416], [2.678, 6.133, 11.734], [0.524, 9.231, 5.672], [6.26, 7.989, 12.142], [7.117, 10.312, 13.388], [7.781, 9.144, 14.28], [8.339, 3.732, 8.618], [7.446, 1.258, 15.835], [3.242, 3.494, 8.805], [4.696, 9.592, 7.362], [5.389, 7.23, 6.592], [7.774, 2.646, 6.242], [4.857, 0.524, 6.66], [4.173, 8.086, 7.269], [8.227, 5.288, 10.826], [3.883, 7.493, 8.763], [3.593, 0.827, 5.677], [8.704, 3.868, 10.172], [1.161, 2.772, 15.624], [8.992, 6.556, 11.456], [1.544, 5.079, 7.63], [6.196, 0.616, 5.762], [9.071, 1.57, 17.935], [1.677, 5.029, 11.199], [9.896, 7.35, 10.382], [0.556, 6.672, 5.904], [10.227, 1.907, 12.212], [2.161, 7.669, 11.523], [10.387, 0.167, 6.03], [2.803, 8.039, 6.409], [2.924, 4.26, 7.4], [8.98, 1.362, 11.366], [10.269, 0.291, 7.64], [4.289, 2.972, 21.202], [7.735, 1.333, 21.749], [5.329, 4.72, 22.674], [1.155, 2.542, 18.096], [1.054, 6.466, 23.65], [4.292, 6.48, 21.206], [6.616, 2.295, 16.746], [1.402, 6.408, 19.241], [2.284, 1.443, 16.766], [4.156, 10.673, 14.576], [7.9, 7.657, 12.111], [7.702, 8.288, 21.646], [8.739, 1.217, 23.428], [2.407, 8.479, 19.74], [9.347, 9.714, 19.337], [5.327, 1.219, 22.681], [7.525, 2.967, 23.775], [2.384, 8.218, 23.612], [6.217, 6.472, 22.055], [9.862, 9.101, 15.783], [4.288, 3.504, 18.064], [1.054, 9.963, 23.654], [3.286, 8.203, 21.806], [6.217, 2.968, 22.056], [1.0, 2.862, 20.029], [7.523, 6.462, 23.771], [6.916, 6.484, 20.049], [0.65, 6.89, 15.213], [9.872, 6.459, 19.776], [9.569, 3.415, 19.724], [8.741, 4.718, 23.416], [5.253, 9.043, 15.229], [1.314, 4.952, 14.804], [2.38, 1.215, 23.602], [9.802, 2.96, 22.712], [5.86, 8.41, 18.24], [6.217, 9.969, 22.059], [7.719, 4.597, 21.635], [0.654, 5.123, 17.788], [7.522, 9.963, 23.781], [9.802, 6.465, 22.715], [9.801, 9.963, 22.724], [5.326, 8.219, 22.682], [0.014, 4.713, 24.488], [3.294, 4.743, 21.766], [3.352, 1.208, 21.799], [3.918, 8.713, 18.219], [8.481, 5.121, 19.727], [4.15, 7.195, 14.648], [-0.134, 1.162, 20.559], [8.739, 8.218, 23.424], [7.602, 8.395, 19.485], [2.382, 4.719, 23.6], [2.183, 10.569, 15.293], [0.734, 7.682, 17.718], [1.766, 9.877, 21.773], [6.852, 10.201, 20.041], [6.637, 2.462, 19.737], [1.281, 8.806, 15.994], [4.291, 9.946, 21.2], [0.014, 1.218, 24.497], [8.453, 1.2, 19.804], [1.159, 10.302, 17.666], [8.316, 6.897, 15.348], [3.209, 8.196, 16.433], [1.053, 2.964, 23.648], [0.013, 8.212, 24.496], [8.31, 7.802, 17.71], [0.979, 10.136, 19.787], [1.822, 6.571, 21.734], [8.867, 1.883, 15.365], [1.902, 2.93, 21.876], [-0.211, 2.366, 14.104], [9.44, 7.906, 13.984], [3.442, 6.53, 18.478], [4.094, 1.623, 15.964], [5.534, 6.559, 16.121], [0.647, 8.916, 13.442], [7.48, 10.321, 16.651], [4.348, 5.334, 17.262], [2.319, 1.178, 19.971], [9.951, 3.327, 17.173], [9.405, 10.169, 17.33], [9.872, 6.332, 12.774], [2.062, 10.288, 11.69], [5.351, 1.892, 18.188], [9.954, 4.655, 15.58], [5.542, 7.066, 13.238], [2.095, 4.628, 20.036], [9.712, 6.433, 16.884], [8.494, 4.864, 17.747], [6.942, 8.253, 16.141], [6.492, 0.904, 14.451], [3.215, 8.828, 13.661]]}, "run_times": ["melt and quench of 2 cells with the learned potential PET-MAD, 64 runs (166 atoms): 2,265 to 5,915 s each on 4 vCPUs (AMD EPYC, Intel Xeon).", "r²SCAN relaxation, 128 runs (166 atoms): 116 to 1,186 s each on 16 vCPUs (AMD EPYC, Intel Xeon).", "HSE06 single point, 4 runs (166 atoms): 663 to 795 s each on 16 vCPUs (AMD EPYC, Intel Xeon)."]}